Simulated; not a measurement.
{"formula": "SrCu2Sn", "space_group": "R-3m", "property": "band gap", "method": {"name": "HSE06, without phonons or spin–orbit coupling", "program": "dft", "known_error": "In our tests HSE06 closed several narrow gaps, of up to 0.3 eV, and an optical one of 0.75 eV. A zero can also be false where the real crystal has a lower symmetry."}, "structure": {"cell": {"a": 4.465, "c": 15.865}, "sites": [["Sr", "3a", 0, 0, 0], ["Cu", "6c", 0, 0, 0.1916], ["Sn", "3b", 0, 0, 0.5]], "relaxed_in": "r²SCAN", "starting_structure": "a calculated one from the Alexandria database"}, "values": {"band_gap_eV": 0.0, "band_gap_with_spin_orbit_eV": null}, "ground_state": {"method": "r²SCAN", "program": "dft", "energy_above_hull_meV_per_atom": 118, "band_gap_eV": 0.0, "band_gap_with_spin_orbit_eV": 0.0, "magnetic_order": "none"}, "notes_on_the_results": {"notes": ["HSE06 with spin–orbit coupling wasn't run, since so plain a metal would have no gap with it either."]}, "run_times": {"this_property": ["HSE06 single point with band energies (4 atoms, 196 k-points, bands at 3 k-points): 12 s on 16 vCPUs (AMD EPYC)."]}}